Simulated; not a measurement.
{"formula": "Ca2AsP", "space_group": "P-6m2", "property": "electric field gradients and quadrupole couplings", "method": {"name": "r²SCAN+rVV10", "program": "dft", "known_error": "In our tests on 74 crystals, 83 quadrupole couplings of various elements lay typically 10% from the measured ones, and within 25% four times in five, though small ones can be far off."}, "notes": ["The gradients are for atoms at rest. Vzz is the tensor's principal value of largest size. A coupling is the size of eQVzz/h, for the isotope's tabulated quadrupole moment Q (Stone, IAEA, INDC(NDS)-0833, 2021). A site's number counts its element's sites in the structure's order."], "caution": "The crystal's structure or ground state is in some doubt; see the notes after the results.", "values": {"sites": {"Ca1": {"Vzz_1e21_V_per_m2": -0.47, "asymmetry": 0.0, "isotope": "43Ca", "quadrupole_coupling_size_MHz": 0.465, "highest_NQR_line_MHz": 0.1}, "Ca2": {"Vzz_1e21_V_per_m2": -0.41, "asymmetry": 0.0, "isotope": "43Ca", "quadrupole_coupling_size_MHz": 0.402, "highest_NQR_line_MHz": 0.086}, "Ca3": {"Vzz_1e21_V_per_m2": -0.79, "asymmetry": 0.0, "isotope": "43Ca", "quadrupole_coupling_size_MHz": 0.783, "highest_NQR_line_MHz": 0.168}, "As": {"Vzz_1e21_V_per_m2": 34.3, "asymmetry": 0.0, "Vzz_axis": "along c (towards a neighbouring As)", "isotope": "75As", "quadrupole_coupling_size_MHz": 258, "highest_NQR_line_MHz": 129}, "P": {"Vzz_1e21_V_per_m2": 13.0, "asymmetry": 0.0}}}, "structure": {"cell": {"a": 4.504, "c": 11.401}, "sites": [["Ca", "1a", 0, 0, 0], ["Ca", "1b", 0, 0, 0.5], ["Ca", "2h", "1/3", "2/3", 0.2439], ["As", "2i", "2/3", "1/3", 0.386], ["P", "2i", "2/3", "1/3", 0.1031]], "relaxed_in": "r²SCAN+rVV10", "starting_structure": "a calculated one from the Alexandria database"}, "ground_state": {"method": "r²SCAN+rVV10", "program": "dft", "energy_above_hull_meV_per_atom": 34, "magnetic_order": "none"}, "notes_on_the_results": {"notes": ["By Löwdin's projections, As's p orbital along the axis of Vzz holds 0.95 electrons, and the two across it 1.52 each on average. These counts move charge from anions to cations, so they compare only between sites with like neighbours, and to about 0.03 electron. In our tests such counts followed large changes of a gradient, but not always those of about 10%.", "The remaining notes are on the crystal's structure and ground state.", "Another structure of this formula, one from Alexandria in space group P-6m2 too but with its atoms arranged differently, lies 17 meV per atom below the crystal.", "In r²SCAN+rVV10, a gap as narrow as this crystal's is often half the real one, or less."]}, "run_times": {"this_property": ["r²SCAN+rVV10 single point with electric field gradients (8 atoms, 256 k-points): 12 s on 4 vCPUs (Intel Xeon).", "r²SCAN+rVV10 single point (8 atoms, 256 k-points): 17 s on 4 vCPUs (Intel Xeon).", "Together these used 1.9 vCPU-minutes."]}}